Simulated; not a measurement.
{"formula": "WMoCo6", "space_group": "Pmm2", "property": "electric field gradients and quadrupole couplings", "method": {"name": "r²SCAN", "program": "dft", "known_error": "In our tests on 74 crystals, none a known magnet or with a U, 83 quadrupole couplings lay typically 10% from the measured ones, but small ones can be far off, and in four salts with nearly degenerate d orbitals Fe's Mössbauer splittings were mostly 1.6 to 3 times too large."}, "notes": ["The gradients are for atoms at rest. Vzz is the tensor's principal value of largest size. A coupling is the size of eQVzz/h, for the isotope's tabulated quadrupole moment Q (Stone, IAEA, INDC(NDS)-0833, 2021). A site's number counts its element's sites in the structure's order.", "Spin–orbit coupling is left out, which can move the gradients at and beside W. In our tests it moved some heavy elements' by next to nothing, and Bi's in Bi₂Se₃ by over half.", "We haven't compared a gradient at W with measurement, so the known error doesn't cover it.", "The gradients are those of the magnetic state, whose order, uneven filling of the orbitals or slight distortion can give a site a gradient or an asymmetry that the structure's symmetry forbids. Where it makes a site's atoms differ, the largest is given. An NQR line leaves out the hyperfine field of that order, which would split it.", "The remaining notes are on the crystal's structure and ground state.", "r²SCAN puts the magnetic metals Cr, Fe and Co too low in energy beside many of their compounds, so one that has been made can seem unstable, most of all where that element is among its competing phases.", "r²SCAN can give a metal moments that are too large, or that the real one lacks, and can choose the wrong order."], "caution": "Some of these results are doubtful; see the notes after them.", "structure": {"cell": {"a": 4.131, "b": 5.12, "c": 4.397}, "sites": [["W", "1a", 0, 0, 0], ["Mo", "1d", 0.5, 0.5, 0.3191], ["Co", "1b", 0, 0.5, 0.9775], ["Co", "1c", 0.5, 0, 0.343], ["Co", "2g", 0, 0.2533, 0.4959], ["Co", "2h", 0.5, 0.247, 0.8235]], "relaxed_in": "r²SCAN", "starting_structure": "a calculated one from the Open Quantum Materials Database"}, "values": {"sites": {"W": {"Vzz_1e21_V_per_m2": -4.19, "asymmetry": 0.44}, "Mo": {"Vzz_1e21_V_per_m2": -2.13, "asymmetry": 0.55, "isotope": "95Mo", "quadrupole_coupling_size_MHz": 1.13, "highest_NQR_line_MHz": 0.323}, "Co1": {"Vzz_1e21_V_per_m2": -2.09, "asymmetry": 0.61, "Vzz_axis": "along a", "isotope": "59Co", "quadrupole_coupling_size_MHz": 21.2, "highest_NQR_line_MHz": 4.37}, "Co2": {"Vzz_1e21_V_per_m2": -2.62, "asymmetry": 0.83, "Vzz_axis": "along a", "isotope": "59Co", "quadrupole_coupling_size_MHz": 26.6, "highest_NQR_line_MHz": 5.28}, "Co3": {"Vzz_1e21_V_per_m2": 2.19, "asymmetry": 0.65, "Vzz_axis": "at 14° to its shortest bond (to Co)", "isotope": "59Co", "quadrupole_coupling_size_MHz": 22.2, "highest_NQR_line_MHz": 4.55}, "Co4": {"Vzz_1e21_V_per_m2": 2.76, "asymmetry": 0.04, "Vzz_axis": "along its bonds to Co and Mo", "isotope": "59Co", "quadrupole_coupling_size_MHz": 28.1, "highest_NQR_line_MHz": 6.01}}}, "ground_state": {"method": "r²SCAN", "program": "dft", "energy_above_hull_meV_per_atom": 113, "magnetic_order": "antiferromagnetic"}, "notes_on_the_results": {"notes": ["By Löwdin's projections, Co2's d orbitals hold 7.76 electrons, and dxy + dx²−y² − (dxz + dyz)/2 − dz² is −0.07, with z along the axis of Vzz; Co3's d orbitals hold 7.82 electrons, and dxy + dx²−y² − (dxz + dyz)/2 − dz² is +0.07, with z along the axis of Vzz; Co4's d orbitals hold 7.81 electrons, and dxy + dx²−y² − (dxz + dyz)/2 − dz² is +0.08, with z along the axis of Vzz. These counts move charge from anions to cations, so they compare only between sites with like neighbours, and to about 0.03 electron. A positive imbalance makes Vzz more positive, but uneven p orbitals, which aren't counted, often outweigh it.", "At W and Mo, a coarser mesh of k-points may change the gradient by up to a quarter, or by 0.04 × 10²¹ V/m² where it is small.", "Where the asymmetry is near 1, Vzz's sign and axis say little."]}, "run_times": {"this_property": ["r²SCAN single point with electric field gradients, 2 runs (16 atoms, spin-polarised): 87 s (448 k-points) and 4.6 min (990 k-points) on 16 vCPUs (AMD EPYC).", "r²SCAN single point (16 atoms, 448 k-points, spin-polarised): 3.4 min on 16 vCPUs (AMD EPYC).", "Together these used 2.5 vCPU-hours."]}}